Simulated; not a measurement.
{"formula": "Ti2RuS4", "space_group": "C2/m", "property": "relaxed structure and formation energy", "method": {"name": "r²SCAN", "program": "dft", "known_error": "On compounds other than oxides and halides in our tests, it missed measured formation enthalpies by 0.06 eV per atom and volumes by 1.6% on average. Its competing phases and elements may have used any of our builds. Put on one zero, their energies agreed within 0.13 meV per atom in nine of ten, but about one magnetic run in fifty ended in another state."}, "notes": ["A learned potential took the relaxation's first steps, and DFT finished it. No distortion of lower symmetry was looked for, except any that an order of spins or orbitals brings, so the crystal may be unstable against one.", "The hull is built from a list of measured and predicted phases of these elements, in the same method. Most of those were relaxed by a learned potential and then loosely by DFT, which in a few left the potential's cell as it was.", "In our tests the cohesive energies of 22 transition metals missed by 0.4 eV per atom on average, and a compound carries its elements' errors in proportion.", "The states at the Fermi level are averaged over about 0.1 eV.", "A label such as S1 counts that element's sites, in the structure's order.", "Our list of phases has no other structure of this formula, so none was compared."], "values": {"formation_energy_eV_per_atom": -1.287, "energy_above_hull_meV_per_atom": 38, "cohesive_energy_eV_per_atom": 5.21, "band_gap_eV": 0.0, "states_at_fermi_level_per_eV_per_atom": 0.54, "unenhanced_sommerfeld_coefficient_mJ_per_K2_per_mol_of_atoms": 1.26, "density_g_per_cm3": 4.73, "volume_Å3_per_atom": 16.29, "magnetic_order": "none", "dimensions_of_bonding": 3, "is_polar": false, "nearest_neighbours_Å": {"Ru–S": 2.38, "Ti–S": 2.42}, "neighbours": {"Ti": "6 S (2 at 2.42, 2 at 2.45 and 2 at 2.51 Å) and 1 Ru at 2.89 Å [TiS₆ octahedron, angles 86 to 95°]", "Ru": "6 S (2 at 2.38 and 4 at 2.41 Å) and 2 Ti at 2.89 Å [RuS₆ octahedron]", "S1": "1 Ru at 2.38 Å and 3 Ti (2 at 2.42 and 1 at 2.45 Å)", "S2": "2 Ru at 2.41 Å and 3 Ti (1 at 2.45 and 2 at 2.51 Å)"}, "shortest_distances_of_other_pairs_Å": {"Ti–Ti": 3.29, "Ru–Ru": 3.45}, "lowest_mixture_of_other_formulas": [{"formula": "Ti3RuS6", "space_group": "R-3", "share_of_atoms": 0.952, "formation_energy_eV_per_atom": -1.392, "structure_is_from": "Alexandria"}, {"formula": "Ru", "share_of_atoms": 0.048}], "energy_above_that_mixture_meV_per_atom": 38}, "structure": {"cell": {"a": 12.64, "b": 3.449, "c": 5.873, "beta": 117.05}, "sites": [["Ti", "4i", 0.2565, 0, 0.2684], ["Ru", "2a", 0, 0, 0], ["S", "4i", 0.1173, 0, 0.4519], ["S", "4i", 0.3764, 0, 0.0382]], "relaxed_in": "r²SCAN", "before_relaxation": {"source": "a calculated one from the Open Quantum Materials Database", "space_group": "C2/m", "cell": {"a": 12.732, "b": 3.435, "c": 5.834, "beta": 116.69}, "sites": [["Ti", "4i", 0.2548, 0, 0.2658], ["Ru", "2a", 0, 0, 0], ["S", "4i", 0.1172, 0, 0.454], ["S", "4i", 0.3771, 0, 0.0401]]}}, "notes_on_the_results": {"notes": ["Through its 6 S, Ti shares a face with 1 Ru, edges with 6 Ti, and corners with 6 Ru. Through its 6 S, Ru shares faces with 2 Ti, edges with 2 Ru, and corners with 12 Ti.", "The formation energy is relative to ω-Ti (lower in r²SCAN than its usual form), hcp Ru and orthorhombic S₈.", "The relaxed crystal is itself among the listed phases, one built by analogy.", "No lower state came from starting with parallel or opposed spins."]}, "run_times": {"relaxation_and_ground_state": ["The learned potential PET-MAD, first guess at the structure, which DFT may not use (7 atoms): 16 s on 4 vCPUs (AMD EPYC).", "r²SCAN single point, 8 runs (7 atoms): from 8 s (288 k-points, light settings) to 17 s (288 k-points, spin-polarised, light settings) on 4 vCPUs (AMD EPYC), summing to 93 s.", "r²SCAN single point, 5 runs: from 9 s (14 atoms, 144 k-points, spin-polarised, light settings) to 14 s (14 atoms, 150 k-points, spin-polarised, light settings) on 16 vCPUs (AMD EPYC), summing to 54 s.", "r²SCAN relaxation, 2 runs (7 atoms): 12 s (384 k-points, 6 steps) and 13 s (972 k-points, 4 steps) on 16 vCPUs (AMD EPYC).", "r²SCAN single point with band energies (7 atoms, 384 k-points, bands at 541 k-points): 13 s on 16 vCPUs (AMD EPYC).", "Together these used 32 vCPU-minutes."]}}